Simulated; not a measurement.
{"formula": "Na3Li3Ti2F12", "space_group": "P-1", "property": "refractive index and optical absorption", "method": {"name": "r²SCAN+U by independent particles, moved to HSE06's gap, without excitons, local fields, phonons or spin–orbit coupling", "program": "dft", "known_error": "We have no test on magnets, and in our tests on 54 other crystals with direct gaps over 1.2 eV, it missed the refractive index measured below the gap by 3% on average."}, "notes": ["In a magnet one shift for all transitions is crude, and those within an ion's own shell, which colour many such crystals, are missing.", "The onsets share the error of HSE06's gap. In our tests on 44 magnetic insulators of 3d metals, HSE06 missed the measured gap, mostly an edge of absorption, by 0.7 eV on average, and was usually too wide.", "The remaining notes are on the crystal's structure and ground state.", "In our tests on five chlorides and bromides, the gap in r²SCAN with a U was up to 1.5 eV too narrow. We have tested no fluoride, whose gap may be several eV too narrow.", "r²SCAN+U can choose the wrong magnetic order, or give one to a crystal that really has none.", "A U can give moments to a compound with one d electron that really has none, as it does the metal SrVO₃, and VO₂, whose ions really pair.", "With a U, an order of the d orbitals can distort a crystal far more than it really does."], "caution": "The crystal's structure or ground state is in some doubt; see the notes after the results.", "values": {"refractive_index_at_long_wavelengths": 1.42, "electronic_permittivity": 2.01, "refractive_index_at_589_nm": 1.43, "abbe_number": 75, "onset_of_direct_absorption_at_1_per_μm_eV": 8.05, "onset_above_band_gap_eV": 4.7, "onset_of_direct_absorption_at_10_per_μm_eV": 8.2, "direct_absorption_at_589_nm_per_μm": 0, "efficiency_of_an_ideal_solar_cell_0.5_μm_thick_by_direct_absorption_percent": 0.2}, "structure": {"cell": {"a": 10.706, "b": 10.715, "c": 10.736, "alpha": 109.51, "beta": 109.24, "gamma": 109.44}, "sites": [["Na", "2i", 0.1228, 0.3724, 0.2454], ["Na", "2i", 0.1263, 0.7501, 0.3713], ["Na", "2i", 0.2477, 0.1233, 0.3736], ["Na", "2i", 0.2482, 0.6235, 0.8713], ["Na", "2i", 0.3746, 0.124, 0.7511], ["Na", "2i", 0.3758, 0.2526, 0.1257], ["Li", "2i", 0.1237, 0.8751, 0.7514], ["Li", "2i", 0.1258, 0.2505, 0.8747], ["Li", "2i", 0.2499, 0.3746, 0.6262], ["Li", "2i", 0.2506, 0.8742, 0.1252], ["Li", "2i", 0.3734, 0.6241, 0.2502], ["Li", "2i", 0.3762, 0.7527, 0.6264], ["Ti", "1a", 0, 0, 0], ["Ti", "1b", 0, 0, 0.5], ["Ti", "1c", 0, 0.5, 0], ["Ti", "1d", 0.5, 0, 0], ["Ti", "1e", 0.5, 0.5, 0], ["Ti", "1f", 0.5, 0, 0.5], ["Ti", "1g", 0, 0.5, 0.5], ["Ti", "1h", 0.5, 0.5, 0.5], ["F", "2i", 0.0223, 0.9005, 0.3205], ["F", "2i", 0.0265, 0.1194, 0.2031], ["F", "2i", 0.0818, 0.6788, 0.7029], ["F", "2i", 0.0867, 0.4088, 0.8856], ["F", "2i", 0.0929, 0.4145, 0.6168], ["F", "2i", 0.0975, 0.6769, 0.979], ["F", "2i", 0.1153, 0.9211, 0.5974], ["F", "2i", 0.1199, 0.2029, 0.0227], ["F", "2i", 0.1771, 0.5985, 0.4816], ["F", "2i", 0.1782, 0.5834, 0.2032], ["F", "2i", 0.1954, 0.0185, 0.1147], ["F", "2i", 0.2033, 0.1778, 0.5811], ["F", "2i", 0.2991, 0.9196, 0.3208], ["F", "2i", 0.3024, 0.3862, 0.4797], ["F", "2i", 0.3196, 0.0224, 0.9034], ["F", "2i", 0.3231, 0.2999, 0.9164], ["F", "2i", 0.3788, 0.9054, 0.5829], ["F", "2i", 0.3798, 0.4776, 0.3006], ["F", "2i", 0.4023, 0.8784, 0.0789], ["F", "2i", 0.4031, 0.5241, 0.8211], ["F", "2i", 0.4181, 0.8025, 0.8237], ["F", "2i", 0.4222, 0.6194, 0.0997], ["F", "2i", 0.476, 0.296, 0.3796], ["F", "2i", 0.4816, 0.1765, 0.5972]], "relaxed_in": "r²SCAN+U (U = 1.4 eV on Ti)", "starting_structure": "a calculated one from the Materials Project"}, "ground_state": {"method": "r²SCAN+U", "program": "dft", "energy_above_hull_meV_per_atom": 0, "magnetic_order": "ferromagnetic", "kind_of_order_is_decided_in_this_method": false}, "notes_on_the_results": {"notes": ["Every transition is moved up by 1.29 eV, which makes the least direct gap 3.34 eV, as in HSE06. That is also its band gap.", "The transition across r²SCAN+U's least direct gap, at Γ, is forbidden or nearly so: its Kane energy 2|p|²/m is under 0.01 eV. No transition at that point up to 3.0 eV higher has a mean Kane energy of 1 eV.", "Direct absorption that is under 1 per μm, but can still matter in a thick piece, begins at the least direct gap of 3.34 eV.", "The polarisations' onsets lie close together: their spread, from where one reaches 1 per μm to where all do, is 0.01 eV.", "Up to 10 eV, the mean ε₂, smoothed by 0.1 eV, has a peak of 1.2 at 8.9 eV.", "The remaining notes are on the crystal's structure and ground state.", "The crystal's structure is within 0.1 Å of space group Ia-3d.", "The crystal's relaxation began in space group Ia-3d with 80 atoms in the primitive cell, and didn't keep that symmetry.", "The magnetic order is undecided, since the lowest states are too close to rank with confidence."]}, "run_times": {"this_property": ["HSE06 single point (80 atoms, 8 k-points, spin-polarised): 96 s on 32 vCPUs (AMD EPYC).", "r²SCAN+U single point with independent-particle optics (80 atoms, 4×4×4 k-mesh, 546 bands, k·p interpolation between the k-points, spin-polarised): 6.2 min on 16 vCPUs (AMD EPYC).", "r²SCAN+U single point with independent-particle optics (80 atoms, 4×4×4 k-mesh, 1 k-point for the optics, 148 empty bands, spin-polarised): 27 min on 16 vCPUs (AMD EPYC).", "Together these used 9.7 vCPU-hours."]}}